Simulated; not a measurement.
{"formula": "LaCu2Zn9", "space_group": "I4_1/amd", "property": "plasma frequency and Fermi velocity", "method": {"name": "r²SCAN", "program": "The DFT code and BoltzTraP2 26.3.1", "known_error": "In our tests on 28 metals, its plasma frequencies missed the measured ones by 13% in the median and were mostly too high, most of all in the magnets Fe and FeSn, at 1.7 and 2.6 times the measured."}, "notes": ["BoltzTraP2 interpolated the bands from 430 irreducible k-points. The sums over the Fermi surface are at 300 K, without spin–orbit coupling. The plasma frequency is Drude's, unscreened. All electrons are taken to have one mean free path λ, which isn't calculated. Correlations that make electrons heavier are left out."], "structure": {"origin_choice": 2, "cell": {"a": 10.454, "c": 6.702}, "sites": [["La", "4a", 0, 0.75, 0.125], ["Cu", "8d", 0, 0, 0.5], ["Zn", "4b", 0, 0.25, 0.375], ["Zn", "32i", 0.1229, 0.045, 0.1872]], "relaxed_in": "r²SCAN", "starting_structure": "a calculated one from the Alexandria database"}, "values": {"plasma_frequency_eV": 3.66, "rms_fermi_velocity_1e5_m_per_s": 5.81, "resistivity_times_mean_free_path_1e-16_ohm_m2": 23.4, "lowest_plasma_frequency_eV": 3.2, "highest_plasma_frequency_eV": 3.87, "resistivity_times_mean_free_path_along_best_axis_1e-16_ohm_m2": 20.7, "resistivity_times_mean_free_path_along_worst_axis_1e-16_ohm_m2": 31.5}, "ground_state": {"method": "r²SCAN", "program": "dft", "energy_above_hull_meV_per_atom": 0, "magnetic_order": "none"}, "notes_on_the_results": {"notes": ["The plasma frequency is 3.87 eV in the ab plane and 3.20 along c, with a root mean square of 3.66. On their own k-mesh, these sums have 0.23 states per eV and atom at the Fermi level.", "The resistivity times λ is 20.7 × 10⁻¹⁶ Ω m² in the ab plane and 31.5 along c, with a harmonic mean of 23.4."]}, "run_times": {"this_property": ["r²SCAN single point with band energies, 7 runs (24 atoms, 160 k-points): from 14 s (bands at 36 k-points) to 2.2 min (bands at 320 k-points) on 16 vCPUs, summing to 8.0 min.", "BoltzTraP2, band interpolation and Boltzmann transport, 4 runs (24 atoms, 9 bands): from 4 s (36 irreducible k-points) to 6 s (430 irreducible k-points) on 4 vCPUs (AMD EPYC), summing to 20 s.", "Together these used 2.2 vCPU-hours."]}}